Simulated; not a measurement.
{"formula": "LaBO3", "space_group": "P2_1/m", "property": "point defect", "of": {"defect": "La vacancy"}, "method": {"name": "HSE06 supercell at one k-point, with the atoms held where r²SCAN left them after a search in PBEsol, and corrected for its size", "program": "VASP 6.6.1, with our DFT code for the band gap and the permittivities, and pydefect 0.10.1 for the correction", "known_error": "This sort of defect wasn't checked systematically, but donors' levels deeper than 0.1 eV were 0.3 eV from measured ones on average, and anion vacancies' 0.5 eV; it binds localised holes less deeply than our study in r²SCAN, by up to 2 eV in the widest gaps."}, "notes": ["Charges from +3 to −3 were calculated, in a supercell of 60 atoms whose images lie 10.0 Å apart. There, at one mean-value k-point, away from Γ, VASP relaxed 55 defect structures with PBEsol, and then, with r²SCAN, the best at each charge that the defect held. A relaxation stops, often at its first step in the second functional, once it is predicted to gain under 4 meV more in the first or 8 meV in the second, and that gain is counted. One that runs out of steps may have up to 50 meV left. The size correction (after Kumagai and Oba) uses a static permittivity of 11.9 to 17.5 by axis.", "Only the nearest neighbours are listed, so longer bonds may be left out.", "The remaining notes are on the crystal's structure and ground state.", "A real form can lie above another if it is made at high pressure or temperature. DFT can also misrank two forms, as r²SCAN puts rutile above anatase, and hcp Co above bcc.", "The gap in r²SCAN is typically 20 to 30% too narrow, by our tests."], "caution": "Some of these results are doubtful; see the notes after them.", "structure": {"cell": {"a": 4.188, "b": 5.09, "c": 6.339, "beta": 107.87}, "sites": [["La", "2e", 0.12, 0.25, 0.2756], ["B", "2e", 0.4974, 0.25, 0.753], ["O", "2e", 0.8264, 0.25, 0.8836], ["O", "4f", 0.3421, 0.0173, 0.6721]], "relaxed_in": "r²SCAN", "starting_structure": "a measured one from the Crystallography Open Database"}, "values": {"host_band_gap_eV": 6.25, "stable_charges": null, "transition_levels": [{"charges": "+1/-1", "above_valence_band_eV": null, "below_conduction_band_eV": null}, {"charges": "-1/-3", "above_valence_band_eV": 1.54, "below_conduction_band_eV": 4.72}]}, "ground_state": {"method": "r²SCAN", "program": "our DFT code", "energy_above_hull_meV_per_atom": 16, "magnetic_order": "none"}, "notes_on_the_results": {"notes": ["VASP then ran HSE06 on four of the defect's structures and on the perfect cell, with the atoms held. Those are the states that were stable in r²SCAN or might become so, and the hybrid hasn't tested any other charge. The valence-band top is the perfect cell's highest level, moved by r²SCAN's step from its k-point to the true top, and the gap of 6.3 eV is HSE06's by our DFT code.", "As the Fermi level rises through the gap, the defect's charge seems to go from +1 to −1, then −3. (+1/−1) isn't settled: at a charge of 0, its hole might trap itself in so polar a crystal, and no distortion that would trap it was calculated. Whatever that state's energy, the charges +1 and −1 cross 0.91 eV above the valence-band top and 5.34 eV below the conduction-band bottom, so the acceptor level is at least that deep. The charge of +1 may not be stable at all, since the state at a charge of 0 may lie lower. (−1/−3) lies 1.54 eV above the valence-band top and 4.72 eV below the conduction-band bottom. It takes more than one electron at once (negative U), and there the charge −2 lies 0.26 eV higher.", "Counting from the valence-band top, the study from r²SCAN's energies, in the same gap, has (+1/−1) unsettled at 0.85 eV; (−1/−2) unsettled at 0.96 eV; (−2/−3) at 1.91 eV. That study's energy at a charge of −2 isn't plain r²SCAN's, whose self-interaction tends to spread a carrier. The trapped hole's energy is taken from its orbital, as calculated in the same structure without that carrier.", "At a charge of −3, its 9 nearest O (at first 2.41 to 2.77 Å away) move by 0.1 to 0.4 Å outwards. At a charge of −1, one O atom nearby moves 1.8 Å, and then has 1 B at 1.46 Å and 1 O at 1.49 Å. At a charge of +1, one O atom nearby moves 2.2 Å, and then has 2 O at 1.45 Å, while 2 other O atoms move 1.3 to 2.0 Å.", "At a charge of +1, HSE06 leaves a force of 1.1 eV/Å, net of any in the perfect cell, on an atom, so that state might gain up to some tenths of an eV by relaxing. With self-interaction taken out, the study in r²SCAN traps a hole 1.91 eV from the valence-band top, at a charge of −2. Methods can differ by half an eV or more on such a carrier, even on one structure.", "At a charge of +1 and −1 at least one starting structure didn't settle, or rearranged the whole cell, and is left out. At a charge of −1 or above, the vacancy's holes can bond the anions around it in many ways. So further starting structures brought those anions together, or moved one towards the empty site. The most promising new structures, if any, were also relaxed in r²SCAN, and count where it finds them clearly lower. A still lower one isn't ruled out. Much of the conduction-band bottom lies on La, whose 4f levels r²SCAN misplaces, so the defect's levels are less sure than usual.", "HSE06 often makes so wide a gap too narrow, by a few tenths of an eV or, in the widest, by over 2 eV, so levels may lie further from one edge or both than is given, and one just inside the true gap may be missed.", "The remaining notes are on the crystal's structure and ground state.", "The crystal lies 16 meV per atom above another structure of this formula, a measured one (COD 2208746) in space group Pnma."]}, "run_times": {"this_property": ["Our DFT code, r²SCAN single point (10 atoms, 72 k-points): 7 s on 4 vCPUs (AMD EPYC).", "Our DFT code, HSE06 single point with band energies (10 atoms, 40 k-points, bands at 3 k-points): 35 s on 16 vCPUs (AMD EPYC).", "Our DFT code, r²SCAN single point with band energies (10 atoms, 144 k-points, bands at 4 k-points): 9 s on 4 vCPUs (AMD EPYC).", "Our DFT code, r²SCAN DFPT Γ-point phonons, permittivity and Born charges with their ground state (10 atoms, 72 k-points, further k-points of its own for the field's response): 13 s on 16 vCPUs (AMD EPYC).", "pydefect, finite-size charge corrections, 75 runs: 2 to 5 s each on 4 vCPUs, summing to 3.1 min.", "Its runs, timed or not, include those on the perfect crystal, and the semilocal search for the defect's structures."]}}